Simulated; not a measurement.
{"formula": "BaSrZn5", "space_group": "Pnma", "property": "electric field gradients and quadrupole couplings", "method": {"name": "r²SCAN", "program": "dft", "known_error": "In our tests on 74 crystals, 83 quadrupole couplings of various elements lay typically 10% from the measured ones, and within 25% four times in five, though small ones can be far off."}, "notes": ["The gradients are for atoms at rest. Vzz is the tensor's principal value of largest size. A coupling is the size of eQVzz/h, for the isotope's tabulated quadrupole moment Q (Stone, IAEA, INDC(NDS)-0833, 2021). A site's number counts its element's sites in the structure's order."], "caution": "Some of these results are doubtful; see the notes after them.", "structure": {"cell": {"a": 10.145, "b": 6.056, "c": 10.537}, "sites": [["Ba", "4c", 0.2357, 0.25, 0.0769], ["Sr", "4c", 0.1184, 0.25, 0.4059], ["Zn", "4c", 0.237, 0.25, 0.7435], ["Zn", "4c", 0.4173, 0.25, 0.5604], ["Zn", "4c", 0.4788, 0.25, 0.8111], ["Zn", "8d", 0.0779, 0.5435, 0.8403]], "relaxed_in": "r²SCAN", "starting_structure": "a calculated one from the Alexandria database"}, "values": {"sites": {"Ba": {"Vzz_1e21_V_per_m2": 6.74, "asymmetry": 0.85, "isotope": "137Ba", "quadrupole_coupling_size_MHz": 38.4, "highest_NQR_line_MHz": 21.4}, "Sr": {"Vzz_1e21_V_per_m2": -2.15, "asymmetry": 0.6, "isotope": "87Sr", "quadrupole_coupling_size_MHz": 15.8, "highest_NQR_line_MHz": 2.56}, "Zn1": {"Vzz_1e21_V_per_m2": -1.23, "asymmetry": 0.76, "Vzz_axis": "towards a neighbouring Zn", "isotope": "67Zn", "quadrupole_coupling_size_MHz": 3.63, "highest_NQR_line_MHz": 0.999}, "Zn2": {"Vzz_1e21_V_per_m2": -2.59, "asymmetry": 0.19, "Vzz_axis": "along c (towards a neighbouring Zn)", "isotope": "67Zn", "quadrupole_coupling_size_MHz": 7.64, "highest_NQR_line_MHz": 2.27}, "Zn3": {"Vzz_1e21_V_per_m2": -1.78, "asymmetry": 0.48, "Vzz_axis": "at 82° to its shortest bond (to Zn)", "isotope": "67Zn", "quadrupole_coupling_size_MHz": 5.25, "highest_NQR_line_MHz": 1.51}, "Zn4": {"Vzz_1e21_V_per_m2": -2.15, "asymmetry": 0.86, "Vzz_axis": "at 37° to its shortest bond (to Zn)", "isotope": "67Zn", "quadrupole_coupling_size_MHz": 6.34, "highest_NQR_line_MHz": 1.72}}}, "ground_state": {"method": "r²SCAN", "program": "dft", "energy_above_hull_meV_per_atom": 13, "magnetic_order": "none"}, "notes_on_the_results": {"notes": ["At Zn1, a coarser mesh of k-points changes the gradient by 6%.", "At Zn3, a coarser mesh of k-points changes the gradient by 6%.", "At Zn4, a coarser mesh of k-points changes the gradient by 6%.", "At Ba and Sr, a coarser mesh of k-points may change the gradient by up to a quarter, or by 0.04 × 10²¹ V/m² where it is small.", "Where the asymmetry is near 1, Vzz's sign and axis say little."]}, "run_times": {"this_property": ["r²SCAN single point with electric field gradients, 2 runs (28 atoms): 35 s (90 k-points) and 55 s (160 k-points) on 16 vCPUs (Intel Xeon)."]}}